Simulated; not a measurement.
{"formula": "SrAl4O7", "space_group": "Pmn2_1", "property": "orbital make-up of the electronic states", "method": {"name": "r²SCAN, with Löwdin's projections of the states", "program": "our DFT code", "known_error": "In our tests on 61 crystals, our DFT code and VASP agreed within 0.05 eV on a centre and 1 point on a share nine times in ten, but another choice of orbitals often changes a share by 10 to 60% of itself, and typically moves a centre by 0.1 eV, or by 0.3 for an early metal's d and 0.7 for a metal's p."}, "notes": ["Our DFT code projects the states on free atoms' orbitals, made orthogonal by Löwdin's method, and our own script averages over energy, so counts and shares are approximate.", "A shell's centre is the mean energy of the middle 80% of its filled states, over all its element's atoms, and its marks are the means around their 10% and 90% points. Its count includes its share of the bonds, so a formally empty shell has one too.", "What a shell has below the lowest energy that is counted, as in the 2s bands of N, O and F, is left out, so its count can be short.", "Energies are from the valence-band top, and states are counted down to −12 eV. A shell may have gaps between its marks, so its centre is a mean and needn't be a level. Weight in a distant band can pull a mark far out, and the centre too.", "The shares of the highest filled and the lowest empty state are means over any states that are degenerate with them. Those within 0.3 eV can differ, since a flatter band nearby can outweigh that state.", "The empty d shell of Sr is projected on for the shares, and not for the counts.", "The d shell of Sr is wide enough to take in part of the neighbours' states, so its weight in the filled states can be too high.", "The remaining notes are on the crystal's structure and ground state.", "The gap in r²SCAN is typically 20 to 30% too narrow, by our tests."], "caution": "Some of these results are doubtful; see the notes after them.", "structure": {"cell": {"a": 12.759, "b": 5.13, "c": 4.879}, "sites": [["Sr", "2a", 0, 0.1382, 0], ["Al", "4b", 0.1186, 0.6739, 0.4429], ["Al", "4b", 0.249, 0.1751, 0.4315], ["O", "2a", 0, 0.794, 0.327], ["O", "4b", 0.1312, 0.7431, 0.7907], ["O", "4b", 0.1349, 0.3459, 0.3608], ["O", "4b", 0.2235, 0.8589, 0.2882]], "relaxed_in": "r²SCAN", "starting_structure": "a calculated one from the Alexandria database"}, "values": {"filled_shells": {"Al 3p": {"electrons_per_atom": 0.7, "centre_eV": -2.96, "lower_mark_eV": -4.8, "upper_mark_eV": -1.1}, "O 2p": {"electrons_per_atom": 5.2, "centre_eV": -1.98, "lower_mark_eV": -4.5, "upper_mark_eV": -0.4}}, "shares_within_0.3_eV_of_the_valence_band_top_percent": {"O 2p": 96, "Al 3p": 1, "Sr 4d": 1, "the rest": 2}, "shares_within_0.3_eV_of_the_conduction_band_bottom_percent": {"Al 3p": 3, "O 2p": 3, "Sr 4d": 2, "the rest": 92}, "shares_of_the_highest_filled_state_percent": {"O 2p": 97, "Al 3p": 1, "the rest": 2}, "shares_of_the_lowest_empty_state_percent": {"Al 3p": 1, "Sr 4d": 1, "O 2p": 1, "the rest": 97}}, "ground_state": {"method": "r²SCAN", "program": "our DFT code", "energy_above_hull_meV_per_atom": 81, "magnetic_order": "none"}, "notes_on_the_results": {"notes": ["The rest of the states lies in shells that aren't named, such as most elements' outer s, or in no orbital, as between the atoms. At the conduction-band bottom it is so large that the named shells are a poor description. Most metals' empty p shells aren't projected on, so their neighbours' counts and shares take in part of that weight.", "The remaining notes are on the crystal's structure and ground state.", "Another structure of this formula, a measured one (COD 9007445) in space group C2/c, lies 68 meV per atom below the crystal."]}, "run_times": {"this_property": ["Our DFT code, r²SCAN single point with density of states, 2 runs (24 atoms, 75 k-points, 660-point k-mesh for the density of states): 45 to 49 s each on 16 vCPUs (AMD EPYC).", "Of these, the runs added for the analysis of the shells (methods run: r²SCAN) used 13 vCPU-minutes.", "Of these, the runs added for the analysis of the band edges (methods run: r²SCAN) used 12 vCPU-minutes.", "A calculation may also rest on runs that weren't added for it."]}}